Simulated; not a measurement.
{"formula": "VOI2Br", "space_group": "C2/m", "property": "relaxed structure and formation energy", "method": {"name": "r²SCAN+rVV10", "program": "dft", "known_error": "On crystals of molecules or chains in our tests, it missed measured formation enthalpies by 0.07 eV per atom and volumes by 3% on average. Its competing phases and elements may have used any of our builds. Put on one zero, their energies agreed within 0.13 meV per atom in nine of ten, but about one magnetic run in fifty ended in another state."}, "notes": ["The values with spin–orbit coupling rest on a further run, with no atom moved and the spins started along c. All the others leave it out.", "The hull is built from a list of measured and predicted phases of these elements, in the same method. Most of those were relaxed by a learned potential and then loosely by DFT, which in a few left the potential's cell as it was.", "In our tests the cohesive energies of 22 transition metals missed by 0.4 eV per atom on average, and a compound carries its elements' errors in proportion.", "The states at the Fermi level are averaged over about 0.1 eV.", "A label such as I1 counts that element's sites, in the structure's order.", "The formation energy is relative to bcc V, O₂ molecules, solid I₂ and solid Br₂.", "Our list of phases has no other structure of this formula, so none was compared.", "Without a U, r²SCAN+rVV10 can turn an insulating oxide or halide with moments into a metal.", "r²SCAN+rVV10 can give a metal moments that are too large, or that the real one lacks, and can choose the wrong order."], "structure": {"cell": {"a": 14.132, "b": 3.541, "c": 11.946, "beta": 117.19}, "sites": [["V", "4i", 0.1278, 0, 0.1957], ["O", "4i", 0.3875, 0, 0.8166], ["I", "4i", 0.1018, 0, 0.4004], ["I", "4i", 0.109, 0, 0.9517], ["Br", "4i", 0.3134, 0, 0.2873]], "relaxed_in": "r²SCAN+rVV10", "before_relaxation": {"source": "a calculated one from the Open Quantum Materials Database", "space_group": "C2/m", "cell": {"a": 15.039, "b": 3.541, "c": 12.68, "beta": 119.5}, "sites": [["V", "4i", 0.1289, 0, 0.1895], ["O", "4i", 0.3909, 0, 0.8239], ["I", "4i", 0.1087, 0, 0.3961], ["I", "4i", 0.1106, 0, 0.9544], ["Br", "4i", 0.312, 0, 0.2899]]}}, "values": {"formation_energy_eV_per_atom": -1.095, "energy_above_hull_meV_per_atom": 126, "cohesive_energy_eV_per_atom": 3.53, "band_gap_eV": 0.0, "states_at_fermi_level_per_eV_per_atom": 0.34, "unenhanced_sommerfeld_coefficient_mJ_per_K2_per_mol_of_atoms": 0.8, "density_g_per_cm3": 5.01, "volume_Å3_per_atom": 26.59, "magnetic_order": "ferromagnetic", "kind_of_order_is_decided_in_this_method": true, "net_moment_μB_per_formula_unit": 0.38, "formation_energy_with_spin_orbit_eV_per_atom": -1.098, "band_gap_with_spin_orbit_eV": 0.0, "dimensions_of_bonding": 1, "is_polar": false, "nearest_neighbours_Å": {"V–O": 1.78, "V–Br": 2.33, "V–I": 2.63}, "neighbours": {"V": "2 O at 1.78 Å (167° apart), 1 Br at 2.33 Å and 3 I (1 at 2.63, 1 at 2.80 and 1 at 2.99 Å) [VO₂BrI₃ octahedron, uneven bonds, angles 81 to 100°]", "O": "2 V at 1.78 Å (167° apart)", "I1": "1 V at 2.63 Å", "I2": "2 V at 2.80 and 2.99 Å (99° apart)", "Br": "1 V at 2.33 Å"}, "shortest_distances_of_other_pairs_Å": {"V–V": 3.54}, "lowest_mixture_of_other_formulas": [{"formula": "I2", "share_of_atoms": 0.343}, {"formula": "V4O7", "space_group": "P-1", "share_of_atoms": 0.314, "formation_energy_eV_per_atom": -2.725, "structure_is_from": "the Materials Project"}, {"formula": "VBr3", "space_group": "R-3", "share_of_atoms": 0.267, "formation_energy_eV_per_atom": -1.164, "structure_is_by_analogy": true}, {"formula": "VI3", "space_group": "P3_112", "share_of_atoms": 0.076, "formation_energy_eV_per_atom": -0.701, "structure_is_by_analogy": true}], "energy_above_that_mixture_meV_per_atom": 126}, "notes_on_the_results": {"notes": ["DFT reaches this structure both by itself and after a learned potential has taken the relaxation's first steps. No distortion of lower symmetry was looked for, except any that an order of spins or orbitals brings, so the crystal may be unstable against one.", "Through its 2 O, 3 I and 1 Br, V shares an edge with 1 V, and corners with 2 V (V–O–V 167°).", "The strongest bonds, judged by their lengths, form chains, and the shortest contact between those is I–Br at 3.79 Å.", "Its states at the Fermi level have no value with spin–orbit coupling, since the ground state and the further runs with it and without it don't all have the same net moment, which may or may not be the coupling's doing."]}, "run_times": {"relaxation_and_ground_state": ["The learned potential PET-OMat, first guess at the structure, which DFT may not use (10 atoms): 13 s on 4 vCPUs (AMD EPYC).", "r²SCAN+rVV10 single point, 3 runs (10 atoms): from 12 s to 14 s (both of those: 40 k-points, spin-polarised) on 4 vCPUs (Intel Xeon), summing to 39 s.", "r²SCAN+rVV10 single point, 21 runs (spin-polarised, light settings): from 7 s (10 atoms, 96 k-points) to 47 s (40 atoms, 32 k-points) on 16 vCPUs, summing to 5.6 min.", "r²SCAN+rVV10 relaxation, 11 runs (spin-polarised): from 11 s (10 atoms, 54 k-points, 2 steps) to 6.8 min (40 atoms, 140 k-points, 7 steps) on 16 vCPUs, summing to 20 min.", "r²SCAN+rVV10 single point with band energies (10 atoms, 560 k-points, bands at 236 k-points, spin-polarised): 57 s on 16 vCPUs (Intel Xeon).", "r²SCAN+rVV10 single point with density of states (10 atoms, 108 k-points, 864-point k-mesh for the density of states, spin-polarised): 27 s on 16 vCPUs (Intel Xeon).", "r²SCAN+rVV10+SOC single point with density of states (10 atoms, 108 k-points, 864-point k-mesh for the density of states): 1.7 min on 16 vCPUs (Intel Xeon).", "Together these used 7.6 vCPU-hours."]}}